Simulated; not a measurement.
{"formula": "Na2IrH5", "space_group": "Pnma", "property": "relaxed structure and formation energy", "method": {"name": "r²SCAN", "program": "dft", "known_error": "On compounds other than oxides and halides in our tests, it missed measured formation enthalpies by 0.06 eV per atom and volumes by 1.6% on average. Its competing phases and elements may have used any of our builds. Put on one zero, their energies agreed within 0.13 meV per atom in nine of ten, but about one magnetic run in fifty ended in another state."}, "notes": ["A learned potential took the relaxation's first steps, and DFT finished it. No distortion of lower symmetry was looked for, except any that an order of spins or orbitals brings, so the crystal may be unstable against one.", "The values with spin–orbit coupling rest on a further run, with no atom moved. All the others leave it out.", "The hull is built from a list of measured and predicted phases of these elements, in the same method. Most of those were relaxed by a learned potential and then loosely by DFT, which in a few left the potential's cell as it was.", "In our tests the cohesive energies of 22 transition metals missed by 0.4 eV per atom on average, and a compound carries its elements' errors in proportion.", "The formation energy leaves out zero-point energy, which matters with so much hydrogen.", "A label such as Na1 counts that element's sites, in the structure's order.", "The formation energy is relative to bcc Na, fcc Ir and H₂ molecules.", "Our list of phases has no other structure of this formula, so none was compared.", "The gap in r²SCAN is typically 20 to 30% too narrow, by our tests.", "With spin–orbit coupling a gap in r²SCAN is usually too narrow, so it needn't be nearer the real one than the gap without."], "structure": {"cell": {"a": 6.53, "b": 4.958, "c": 10.05}, "sites": [["Na", "4c", 0.0187, 0.25, 0.2105], ["Na", "4c", 0.3338, 0.25, 0.9182], ["Ir", "4c", 0.3329, 0.25, 0.5599], ["H", "4a", 0, 0, 0], ["H", "4c", 0.2006, 0.25, 0.4141], ["H", "4c", 0.4601, 0.25, 0.7009], ["H", "8d", 0.1806, 0.0245, 0.6193]], "relaxed_in": "r²SCAN", "before_relaxation": {"source": "a calculated one from the Alexandria database", "space_group": "Pnma", "cell": {"a": 6.53, "b": 4.975, "c": 10.047}, "sites": [["Na", "4c", 0.0153, 0.25, 0.2118], ["Na", "4c", 0.3334, 0.25, 0.9181], ["Ir", "4c", 0.3324, 0.25, 0.5612], ["H", "4a", 0, 0, 0], ["H", "4c", 0.1946, 0.25, 0.4159], ["H", "4c", 0.4625, 0.25, 0.7028], ["H", "8d", 0.1794, 0.0232, 0.6222]]}}, "values": {"formation_energy_eV_per_atom": -0.398, "energy_above_hull_meV_per_atom": 15, "cohesive_energy_eV_per_atom": 3.02, "band_gap_eV": 3.05, "gap_is_direct": false, "least_direct_gap_eV": 3.13, "density_g_per_cm3": 4.97, "volume_Å3_per_atom": 10.17, "magnetic_order": "none", "formation_energy_with_spin_orbit_eV_per_atom": -0.394, "band_gap_with_spin_orbit_eV": 2.72, "least_direct_gap_with_spin_orbit_eV": 2.83, "dimensions_of_bonding": 3, "is_polar": false, "nearest_neighbours_Å": {"Ir–H": 1.61, "Na–H": 2.33}, "neighbours": {"Na1": "10 H at 2.37 to 2.56 Å", "Na2": "10 H at 2.33 to 2.72 Å", "Ir": "6 H at 1.61 to 1.76 Å [IrH₆ octahedron]", "H1": "2 Ir at 1.76 Å (180° apart) and 4 Na (2 at 2.45 and 2 at 2.64 Å)", "H2, H3 and H4": "1 Ir at 1.61 to 1.70 Å and 4 Na at 2.33 to 2.72 Å"}, "shortest_distances_of_other_pairs_Å": {"Na–Ir": 2.98, "Na–Na": 3.36, "Ir–Ir": 3.52}, "lowest_mixture_of_other_formulas": [{"formula": "Na3IrH6", "space_group": "Pnma", "share_of_atoms": 0.556, "formation_energy_eV_per_atom": -0.468, "structure_is_from": "the Materials Project"}, {"formula": "Na2IrH7", "space_group": "Cmcm", "share_of_atoms": 0.417, "formation_energy_eV_per_atom": -0.366, "structure_is_from": "our own calculations"}, {"formula": "Ir", "share_of_atoms": 0.028}], "energy_above_that_mixture_meV_per_atom": 15}, "notes_on_the_results": {"notes": ["Through its 10 H, Na1 shares faces with 7 Na and 3 Ir, an edge with 1 Na, and corners with 6 Na and 3 Ir. Through its 10 H, Na2 shares faces with 5 Na and 3 Ir, edges with 3 Na and 1 Ir, and corners with 8 Na and 1 Ir. Through its 6 H, Ir shares faces with 6 Na, an edge with 1 Na, and corners with 4 Na and 2 Ir (Ir–H–Ir 180°).", "No moments survive from a start with parallel spins.", "The band gap is indirect, from Γ to a point near k = (0.31, 0.32, 0.18). The least direct gap lies at a point near k = (0.27, 0.33, 0). Here k is in the reciprocal axes of the conventional cell."]}, "run_times": {"relaxation_and_ground_state": ["The learned potential PET-MAD, first guess at the structure, which DFT may not use (32 atoms): 17 s on 4 vCPUs (AMD EPYC).", "r²SCAN single point, 2 runs (32 atoms): 12 s (16 k-points) and 28 s (36 k-points, spin-polarised) on 4 vCPUs (Intel Xeon).", "r²SCAN single point (32 atoms, 120 k-points): 7 s on 16 vCPUs (Intel Xeon).", "r²SCAN relaxation (32 atoms, 36 k-points, 7 steps): 22 s on 16 vCPUs (Intel Xeon).", "r²SCAN single point with band energies, 4 runs (32 atoms, 36 k-points): from 7 s (bands at 15 k-points) to 17 s (bands at 73 k-points) on 16 vCPUs (Intel Xeon), summing to 47 s.", "r²SCAN+SOC single point with band energies, 2 runs (32 atoms, 16 k-points): 20 s (bands at 15 k-points) and 20 s (with a search for the band edges over many further k-points) on 16 vCPUs (Intel Xeon).", "Together these used 35 vCPU-minutes."]}}